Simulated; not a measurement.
{"formula": "Al2CrS4", "space_group": "Fd-3m", "property": "magnetic ground state among collinear orders", "method": {"name": "r²SCAN", "program": "dft", "known_error": "On metals of V to Ni other than oxides and halides in our tests, it told rightly whether a magnet has a net moment or is an antiferromagnet in 82 of 96, made strong magnets' net moments 14% too large on average, and gave moments to 13 of 22 that have no magnetic order. Its competing phases and elements may have used any of our builds. Put on one zero, their energies agreed within 0.13 meV per atom in nine of ten, but about one magnetic run in fifty ended in another state."}, "notes": ["The moments are spins alone, and a site's is that within a sphere whose radius is about 0.4 of its atom's shortest bond.", "The polarisation is averaged over about 0.1 eV.", "Without a U, r²SCAN can turn an insulating sulfide or selenide with moments into a metal, as r²SCAN did GaV₄S₈ in our tests, though most such metals had no gap in HSE06 either.", "r²SCAN can give a metal moments that are too large, or that the real one lacks, and can choose the wrong order."], "caution": "Some of these results are doubtful; see the notes after them.", "structure": {"origin_choice": 2, "cell": {"a": 10.086}, "sites": [["Al", "16c", 0, 0, 0], ["Cr", "8b", 0.375, 0.375, 0.375], ["S", "32e", 0.2398, 0.2398, 0.2398]], "relaxed_in": "r²SCAN", "starting_structure": "a guess, made by putting other elements into another crystal's structure, and relaxing or resizing it with learned potentials"}, "values": {"magnetic_order": "ferromagnetic", "kind_of_order_is_decided_in_this_method": true, "net_moment_μB_per_formula_unit": 4.0, "magnetisation_T": 0.36, "site_moments_μB": {"Al": 0.04, "Cr": 3.27}, "spin_polarisation_at_fermi_level_percent": 100, "whole_band_gap_of_the_insulating_spin_eV": 2.96, "list_of_orders": [{"order": "parallel spins", "energy_meV_per_magnetic_atom": 0}, {"order": "spins opposed in 1/4 of the Cr–Cr pairs at 4.37 Å", "energy_meV_per_magnetic_atom": 56}, {"order": "spins opposed in all of the Cr–Cr pairs at 4.37 Å", "energy_meV_per_magnetic_atom": 59}, {"order": "spins opposed in 3/4 of the Cr–Cr pairs at 4.37 Å", "energy_meV_per_magnetic_atom": 86}]}, "ground_state": {"method": "r²SCAN", "program": "dft", "energy_above_hull_meV_per_atom": 76}, "notes_on_the_results": {"notes": ["By their coarse meshes of k-points, the list's energies can be several meV off.", "Another structure of this formula, one from the Materials Project in space group Imma, lies 43 meV per atom below the crystal.", "This is the lowest state found from 13 collinear starts. The list's distances and energies, per Cr, are from rougher runs with fewer k-points, on the structure relaxed from parallel spins. With the two compared states relaxed and with the full k-points, the best other state lies 30 meV per Cr higher. The list leaves out further states, from +110 up.", "The best other state, which lay at +56 meV per Cr in the rougher runs, has relaxed into a structure that differs from the ground state's by a strain of up to 1.8% and shifts of up to 0.04 Å. A start with parallel spins that is relaxed from there reaches no clearly lower form.", "The Cr ions lie on a symmetry axis and, by a rough count from the net moment, may have their d level partly filled. Uniform strains that split it led to no clearly lower state, but no run started from a Jahn–Teller distortion that alternates from ion to ion. So r²SCAN could have missed a gap that needs such a distortion, or an order of the orbitals or charges.", "It is a half-metal, with its gap in the minority spin."]}}